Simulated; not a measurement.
{"formula": "La8Ag2Sn", "space_group": "C2/m", "property": "electric field gradients and quadrupole couplings", "method": {"name": "r²SCAN", "program": "dft", "known_error": "In our tests on 74 crystals, 83 quadrupole couplings of various elements lay typically 10% from the measured ones, and within 25% four times in five, though small ones can be far off."}, "notes": ["The gradients are for atoms at rest. Vzz is the tensor's principal value of largest size. A coupling is the size of eQVzz/h, for the isotope's tabulated quadrupole moment Q (Stone, IAEA, INDC(NDS)-0833, 2021). A site's number counts its element's sites in the structure's order.", "Spin–orbit coupling is left out, which can move the gradients at and beside Sn. In our tests it moved some heavy elements' by next to nothing, and Bi's in Bi₂Se₃ by over half."], "caution": "Some of these results are doubtful; see the notes after them.", "values": {"sites": {"La1": {"Vzz_1e21_V_per_m2": -8.99, "asymmetry": 0.42, "Vzz_axis": "towards a neighbouring Sn", "isotope": "139La", "quadrupole_coupling_size_MHz": 44.8, "highest_NQR_line_MHz": 9.42}, "La2": {"Vzz_1e21_V_per_m2": 13.1, "asymmetry": 0.29, "Vzz_axis": "along b", "isotope": "139La", "quadrupole_coupling_size_MHz": 65.1, "highest_NQR_line_MHz": 13.8}, "La3": {"Vzz_1e21_V_per_m2": -3.78, "asymmetry": 0.25, "Vzz_axis": "at 60° to its shortest bond (to Ag)", "isotope": "139La", "quadrupole_coupling_size_MHz": 18.8, "highest_NQR_line_MHz": 4.01}, "La4": {"Vzz_1e21_V_per_m2": -16.4, "asymmetry": 0.16, "Vzz_axis": "at 30° to its shortest bond (to Ag)", "isotope": "139La", "quadrupole_coupling_size_MHz": 81.7, "highest_NQR_line_MHz": 17.5}, "Ag": {"Vzz_1e21_V_per_m2": 4.72, "asymmetry": 0.78}, "Sn": {"Vzz_1e21_V_per_m2": -6.91, "asymmetry": 0.08}}}, "structure": {"cell": {"a": 18.245, "b": 5.13, "c": 8.364, "beta": 115.33}, "sites": [["La", "4i", 0.0884, 0, 0.4562], ["La", "4i", 0.1799, 0, 0.9694], ["La", "4i", 0.3223, 0, 0.7247], ["La", "4i", 0.4589, 0, 0.2355], ["Ag", "4i", 0.3101, 0, 0.3428], ["Sn", "2a", 0, 0, 0]], "relaxed_in": "r²SCAN", "starting_structure": "a calculated one from the Alexandria database"}, "ground_state": {"method": "r²SCAN", "program": "dft", "energy_above_hull_meV_per_atom": 30, "magnetic_order": "none"}, "notes_on_the_results": {"notes": ["At Ag and Sn, a coarser mesh of k-points may change the gradient by up to a quarter, or by 0.04 × 10²¹ V/m² where it is small."]}, "run_times": {"this_property": ["r²SCAN single point with electric field gradients, 2 runs (11 atoms): 16 s (240 k-points) and 27 s (540 k-points) on 16 vCPUs (AMD EPYC)."]}}